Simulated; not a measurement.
{"formula": "Ag2Pb3Br8", "space_group": "C2/m", "property": "effective masses", "method": {"name": "r²SCAN+rVV10 without spin–orbit coupling or phonons, as the bare bands' conductivity masses, averaged over each edge's carriers at 300 K", "program": "The DFT code and BoltzTraP2 26.3.1", "known_error": "Without spin–orbit coupling, masses in compounds of Tl, Pb, Bi, Po or At can be far off, and in our tests on two lead chalcogenides were about four times the measured ones or more."}, "notes": ["A carrier's mass is the harmonic mean over directions.", "The distance to the next band is the least at one k-point, among the states within 0.1 eV of the edge.", "Spin–orbit coupling on its heavy atoms can change the masses markedly.", "Coordinates of k are in the reciprocal axes of the conventional cell.", "The remaining notes are on the crystal's structure and ground state.", "r²SCAN+rVV10 puts Cu's and Ag's filled d levels too high, so such a compound's gap is typically 1 to 2 eV too narrow, and can close.", "With spin–orbit coupling a gap in r²SCAN+rVV10 is usually too narrow, so it needn't be nearer the real one than the gap without."], "values": {"electron_mass_mₑ": 0.55, "electron_masses_by_direction_mₑ": {"along b": 0.37, "along c": 0.4, "normal to the bc plane": 4.0}, "electron_density_of_states_mass_mₑ": 0.82, "effective_density_of_conduction_states_at_300_K_per_cm3": 1.9e+19, "conduction_bottom_at": "zone-boundary point k = (1, 0, 0)", "distance_to_the_next_conduction_band_eV": 0.66, "hole_mass_mₑ": 1.7, "hole_masses_by_direction_mₑ": {"along b": 1.3, "at 12° from the normal to the ab plane": 1.8, "at 12° from a": 2.5}, "hole_density_of_states_mass_mₑ": 2.5, "effective_density_of_valence_states_at_300_K_per_cm3": 9.8e+19, "valence_top_at": "near k = (0, 0.72, 0)", "distance_to_the_next_valence_band_eV": 0.04}, "structure": {"cell": {"a": 13.421, "b": 8.927, "c": 7.704, "beta": 112.59}, "sites": [["Ag", "4i", 0.3813, 0, 0.9217], ["Pb", "2a", 0, 0, 0], ["Pb", "4h", 0, 0.2542, 0.5], ["Br", "4i", 0.1352, 0, 0.7582], ["Br", "4i", 0.3674, 0, 0.2558], ["Br", "8j", 0.131, 0.2446, 0.2578]], "relaxed_in": "r²SCAN+rVV10", "starting_structure": "a calculated one from the Alexandria database"}, "ground_state": {"method": "r²SCAN+rVV10", "program": "dft", "energy_above_hull_meV_per_atom": 44, "magnetic_order": "none"}, "run_times": {"this_property": ["r²SCAN+rVV10 single point with band energies, 6 runs (13 atoms, 24 k-points): from 6 s (bands at 39 k-points) to 46 s (bands at 320 k-points) on 16 vCPUs, summing to 95 s.", "r²SCAN+rVV10 single point with band energies (13 atoms, 24 k-points, bands at 1 k-point): 16 s on 4 vCPUs (Intel Xeon).", "BoltzTraP2, band interpolation and Boltzmann transport (13 atoms, 6 bands, 669 irreducible k-points): 22 s on 4 vCPUs (AMD EPYC).", "Together these used 28 vCPU-minutes."]}}